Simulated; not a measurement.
{"formula": "RuTe2", "space_group": "Pnnm", "property": "refractive index and optical absorption", "method": {"name": "r²SCAN by independent particles, moved to HSE06's gap, without excitons, local fields, phonons or spin–orbit coupling", "program": "dft", "known_error": "In our tests on 54 crystals with direct gaps over 1.2 eV, it missed the refractive index measured below the gap by 3% on average, while Abbe numbers were about a quarter too high, and absorption near the edge was often only half the measured."}, "notes": ["If p, d or f levels of Te form a band edge, spin–orbit coupling mixes them, which can brighten a weak or forbidden transition, though not one that parity forbids.", "The onsets share the error of HSE06's gap. In our tests on 13 compounds of Ru, Rh or Os without moments, to which it gave under 2.3 eV, HSE06's gap was always wider than the measured one, by 0.35 eV on average.", "Coordinates of k are in the reciprocal axes of the conventional cell."], "caution": "Some of these results are doubtful; see the notes after them.", "structure": {"cell": {"a": 5.334, "b": 6.441, "c": 4.039}, "sites": [["Ru", "2a", 0, 0, 0], ["Te", "4g", 0.2196, 0.3671, 0]], "relaxed_in": "r²SCAN", "starting_structure": "a measured one from the Crystallography Open Database"}, "values": {"refractive_index_at_long_wavelengths": 3.97, "electronic_permittivity": 15.7, "refractive_index_at_589_nm": 4.78, "refractive_index_at_589_nm_by_polarisation": {"along a": 5.14, "along b": 4.72, "along c": 4.47}, "birefringence_at_long_wavelengths": 0.382, "birefringence_at_589_nm": 0.669, "abbe_number": null, "onset_of_direct_absorption_at_1_per_μm_eV": 1.73, "onset_above_band_gap_eV": 0.65, "onset_of_direct_absorption_at_10_per_μm_eV": 1.83, "direct_absorption_at_589_nm_per_μm": 20, "efficiency_of_an_ideal_solar_cell_0.5_μm_thick_by_direct_absorption_percent": 15.4}, "ground_state": {"method": "r²SCAN", "program": "dft", "energy_above_hull_meV_per_atom": 0, "magnetic_order": "none"}, "notes_on_the_results": {"notes": ["Every transition is moved up by 0.45 eV, which makes the least direct gap 1.70 eV, as in HSE06. The band gap in HSE06 is 1.08 eV, and without phonons nothing is absorbed between the two.", "The transition across r²SCAN's least direct gap, at a point near k = (0, 0.3, 0), is weak: its Kane energy 2|p|²/m is 0.12 eV, as a mean over polarisations (0.00 along a, 0.00 along b and 0.35 along c). The first transition at that point whose mean Kane energy is 1 eV or more lies 0.57 eV higher.", "The polarisations' onsets lie close together: their spread, from where one reaches 1 per μm to where all do, is 0.03 eV.", "Up to 9 eV, the mean ε₂, smoothed, has peaks of 24 at 3.7 eV and 6.7 at 7.7 eV.", "Light of 589 nm lies above the direct gap, so the index there is the real part of a complex one, which we haven't tested and which can change fast with the wavelength. The mean index doesn't rise from 656 nm to 486, where it is 5.13 and 5.11, so it has no Abbe number.", "Sunlight (AM1.5G) offers 44.6 mA/cm² above the band gap of 1.08 eV, of which a film 500 nm thick on a mirror, with no reflection at its front, absorbs 21.8. With only the radiative loss of a perfect absorber with that gap, a film's efficiency would be 15.4%. That counts only direct absorption. With so indirect a gap a real film also absorbs with a phonon's help, as silicon does, and could be far more efficient.", "Spin–orbit coupling, which is left out, narrows the least direct gap by 0.08 eV, and may move the onsets by as much.", "The remaining notes are on the crystal's structure and ground state.", "Without spin–orbit coupling, a narrow gap in r²SCAN of a compound of Sb, Te, Hg or Tl can be too wide as well as too narrow."]}, "run_times": {"this_property": ["HSE06 single point with band energies (6 atoms, 128 k-points, bands at 5 k-points): 88 s on 16 vCPUs (AMD EPYC).", "r²SCAN single point with independent-particle optics, 2 runs (6 atoms, 240 k-points): 7 s (1 k-point for the optics, 20 empty bands) and 2.5 min (37 empty bands) on 4 vCPUs (AMD EPYC).", "Together these used 34 vCPU-minutes."]}}